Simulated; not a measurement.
{"formula": "Rb2NaTlF6", "space_group": "Fm-3m", "property": "band gap under pressure", "method": {"name": "r²SCAN, from cells of slightly less and more volume with the shape and atoms relaxed, at 0 K", "program": "dft", "known_error": "In our tests of r²SCAN on nine mostly stiff crystals without moments, the gap's dE/d ln V was on average 1.0 eV from the measured one and its dE/dP 7 meV per GPa, though a soft crystal's error per GPa can be many times that."}, "notes": ["The slopes leave out spin–orbit coupling, which can change them.", "The remaining notes are on the crystal's structure and ground state.", "The gap of a halide in r²SCAN is typically 25 to 35% too narrow, by our tests."], "structure": {"cell": {"a": 8.793}, "sites": [["Rb", "8c", 0.25, 0.25, 0.25], ["Na", "4a", 0, 0, 0], ["Tl", "4b", 0.5, 0.5, 0.5], ["F", "24e", 0.2542, 0, 0]], "relaxed_in": "r²SCAN", "starting_structure": "a calculated one from the Materials Project"}, "values": {"gap_slope_with_pressure_meV_per_GPa": 53.6, "gap_slope_with_log_volume_eV": -2.27, "least_direct_gap_slope_with_log_volume_eV": -2.27, "hydrostatic_bulk_modulus_GPa": 42.4}, "ground_state": {"method": "r²SCAN", "program": "dft", "energy_above_hull_meV_per_atom": 0, "band_gap_eV": 4.41, "band_gap_with_spin_orbit_eV": 4.39, "magnetic_order": "none"}, "notes_on_the_results": {"notes": ["With 2% less and more volume (steps of 0.02 in ln V), and the shape and atoms relaxed, the pressure changes by +0.90 and −0.80 GPa, which is a bulk modulus of 42.4 GPa.", "The r²SCAN gap changes by +47 meV when squeezed and by −44 meV when stretched, so dE/d ln V is −2.27 eV and dE/dP is 53.6 meV per GPa.", "The gap stays direct, so the least direct gap has nearly the same slope."]}, "run_times": {"this_property": ["r²SCAN relaxation in a fixed cell, 3 runs (10 atoms, 6×6×6 k-mesh): from 8 s (1 step) to 13 s (3 steps) on 4 vCPUs (Intel Xeon), summing to 33 s.", "r²SCAN single point with band energies, 3 runs (10 atoms, 4×4×4 k-mesh, bands at 22 k-points): 12 s each on 4 vCPUs (Intel Xeon), summing to 36 s.", "Together these used 4.6 vCPU-minutes."]}}